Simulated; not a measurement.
{"series": "Selective deposition: Ta(NtBu)(NMe₂)₃ [(tert-butylimido)tris(dimethylamido)tantalum], after BuSH [butanethiol], on two surfaces. The first is each member in turn, and the second is amorphous SiO₂ with 4.1 OH per nm²", "what_changes": "the first surface", "about": "These values are gathered from the members' own records, and the series may have further members that aren't given here. A pair of members is compared in the methods that have both. The methods disagree on it if two put it in opposite orders, each by more than any stated margin, and it's otherwise too close to tell if one is within that margin. Signs are counted likewise. A percentage is null where the mean size is within the margin. Agreement between methods doesn't show that they're right.", "quantities": [{"quantity": "the inhibitor's binding energy on the first clean surface less that on the second, in eV, which is negative where the first binds it more strongly", "methods_and_checks": ["Plane-wave PAW DFT, on periodic slabs. Learned potentials quenched any glass and proposed the poses and paths, and r²SCAN+rVV10 refined the lowest, so it gives the structures, bond lengths and charges. The other functionals' energies are single points on those structures, with hybrids only where the slab has a gap. A lower pose or path may exist, and only a few sorts of first reaction were searched. This method's transition states missed our check against measurements: r²SCAN+rVV10 put 18 of 19, mostly of small molecules on silicon and metals, lower against the gas than experiments do, and was off by 0.38 eV on average (76% of their mean size, or 3.7 decades in a rate at 250 °C), and rev-vdW-DF2 by 0.30 eV (59%). A second check judged r²SCAN+rVV10's mean errors by pass marks that we fixed beforehand. Its measurements are mostly of small molecules, and its desorptions mostly of weakly bound ones, near 200 K. The 55 free-energy barriers to desorption from metals were 22% off, mostly too high, which passes, but is no better than guessing one value for all (rev-vdW-DF2 was 30% off, mostly too low, and misses). Without Au and Ag r²SCAN+rVV10's error is 32%, which would miss. The 31 on bare oxides and graphite were 18% off, which passes (rev-vdW-DF2 was 29% off, and misses). The 20 prefactors of desorption were 1.5 decades off, mostly too high, which only just passes, but is no better than guessing one value for all. The 16 free-energy barriers to a first reaction on metals were 26% off, mostly too low, which misses (rev-vdW-DF2 was 26% off, mostly too low, and misses). The 14 free-energy barriers to a layer's decomposition on metals were 51% off, mostly too high, which misses, and is no better than guessing one value for all (rev-vdW-DF2 was 50% off, and misses). The worst was four times too high, in a perfect layer that left its fragments no free site, and 3 more layers gave no value. The 10 chances that a precursor reacts at a collision were 4.2 decades off, too high in 8, which misses, and is no better than guessing one value for all (rev-vdW-DF2 was 4.0 decades off, too high in 8, and misses). About half of those references are our estimates from the dose that saturates a face, whereas the calculation is for its best site. The 12 chances that H₂ or CH₄ reacts at a collision with a metal were 1.6 decades off, too high in 12, which passes (rev-vdW-DF2 was 1.0 decades off, too high in 10, and passes). The 43 full layers' densities were 27% off, which misses. On metals the outcome was right for 42 of 43 molecules that react on heating, and 18 of 27 that leave whole, which misses. Another 5 of its slowest cases hadn't ended. No rate was checked for a precursor of Mo, Ru or Hf, on a native oxide, or for any precursor on a layer. These are calculated steps on ideal slabs, and no forecast of whether or where a film grows, even where the methods agree. A rule that we built on such steps called 22 of 50 published cases of selective deposition rightly (44%), where always saying “no selectivity” gets 25."], "members": [{"member": "bare Cu(111)", "r²SCAN+rVV10": -0.2, "rev-vdW-DF2": -0.01, "optB88-vdW": 0.15}, {"member": "bare Mo(110)", "r²SCAN+rVV10": -1.11, "rev-vdW-DF2": -0.96, "optB88-vdW": -0.7}, {"member": "bare Ru(0001)", "r²SCAN+rVV10": -1.14, "rev-vdW-DF2": -0.87, "optB88-vdW": -0.57}, {"member": "bare W(110)", "r²SCAN+rVV10": -1.22, "rev-vdW-DF2": -0.97, "optB88-vdW": -0.68}], "agreement": {"margin": 0.05, "all methods": {"on_each_member's_sign": {"agree": 3, "disagree": 1}, "on_each_pair's_order": {"agree": 4, "disagree": 0, "too_close_to_tell": 2}}, "rev-vdW-DF2 against r²SCAN+rVV10": {"on_each_member's_sign": {"agree": 3, "disagree": 0, "too_close_to_tell": 1}, "on_each_pair's_order": {"agree": 4, "disagree": 0, "too_close_to_tell": 2}, "mean_difference": 0.215, "mean_absolute_difference_as_percent_of_the_mean_size": 23.4, "mean_absolute_difference_in_changes_between_members_as_percent_of_their_mean_size": 13.6}, "optB88-vdW against r²SCAN+rVV10": {"on_each_member's_sign": {"agree": 3, "disagree": 1}, "on_each_pair's_order": {"agree": 4, "disagree": 0, "too_close_to_tell": 2}, "mean_difference": 0.468, "mean_absolute_difference_as_percent_of_the_mean_size": 51.0, "mean_absolute_difference_in_changes_between_members_as_percent_of_their_mean_size": 25.6}}}]}